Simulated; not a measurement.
{"title": "Solution and diffusion of O in amorphous VN", "host": "amorphous VN", "guest": "O", "method": "Plane-wave PAW DFT in VASP 6.6.1, as means over periodic cells of 100 to 120 atoms that learned potentials quenched. The learned potential PET-MAD-S 1.6 mapped the guest's sites and hops. PBEsol chose among them, and relaxed the lowest site and the highest saddle. r²SCAN and RPBE are single points on those structures, scaled to their own volumes of the host, and may themselves prefer others. The searches, relaxations and vibrations used 400 eV, the k-point (¼, ¼, ¼), Gaussian smearing of 0.15 eV and, for most elements, cheaper PAW files. The final single points used 500 eV, a shifted 2×2×2 mesh and smearing of 0.1 eV, extrapolated to none, with the files N_GW_new, O_GW_new, V_sv. PBEsol is the main method here, as r²SCAN overstates this host's moments. Atoms were moved without spin, and every final run began with parallel moments. No other order was tried. The potential's own forces on the glass alone were subtracted from it, and we added weak springs against the glass's rearrangements, which it puts too low. Sites and tops were ranked by DFT's single points, less the potential's estimate of their further relaxation, and it also chose the steps of DFT's relaxations. The highest saddle was converged on DFT's forces, has a negative curvature along its mode, and was relaxed to both sides. The energies of the other sites and tops are PBEsol's single points at structures that the potential relaxed, and so are too high, and can lie over the converged saddle. The chain's neighbours and jumps are all the potential's, and its sample of places is spread evenly over the potential's ranking.", "lab_check": "This sort of case hasn't been checked against measurements. For H in metallic glasses, the same calculation mostly gave barriers that were too high, by 30 to 80%, and too low a D.", "known_errors": "Six cells with H, O or F were repeated in r²SCAN in four ways: on a 3×3×3 mesh, at 600 eV with more exact PAW files, relaxed on the final settings, and in a second program (our DFT code). The activation energy of diffusion moved by at most 0.08 eV or 6%, and the solution energy by at most 0.03 eV or 14% for H, and 0.11 eV or 3% for O and F. The search can err by more. A harder map, from another seed, changed neither energy in three cells with H. In six with O or F it left the solution energy alone, and changed the activation energy by −7 to +3%, or once by −13% through a fall of the glass's own. In three with Cl it moved the solution energy by −0.9 to +0.2 eV (up to 70%), and the activation energy by −8 to +39%. Relaxing four more sites in DFT gave a lower total energy in 2 of 12 cells with O or F, by 8 and 24% of the activation energy, perhaps through falls of the glass's own. No other guest had these tests. They came before a further search, with the guest in each host atom's place, which a cell names if it had it. Between the cells of one glass, the activation energy of diffusion has a standard deviation of about 15%. The solution energy's is 0.06 eV for H in alloys and 0.2 eV in nitrides and carbides (of a typical 0.4 eV), 0.2 to 0.3 eV for N, O and F (about 10%), 0.3 to 0.4 eV for B, C and Cl (35 to 50%), and 0.2, 0.45 and 0.7 eV for He, S and Ar (about 20%). Br's is 0.7 eV, as large as its typical value. A smaller difference between two hosts may be chance.", "the_host": {"cells": "3 periodic cells with no surface, chosen from four or five for a low energy and no strong Bragg peak, though so small a cell can be partly ordered or demixed. Learned potentials quenched them from the melt (PET-MAD-S 1.6 at about 200 and 600 K/ps), with springs to keep hot anions from pairing. The learned PET-MAD-S 1.6 annealed each briefly and kept whichever of 500 or more local disturbances, swaps of unlike atoms among them, lowered it, and r²SCAN relaxed it to about zero stress, in our DFT code, which also gave its density and modulus. Such a glass can still settle further, and a deposited film can be more porous, less pure or crystalline.", "atoms_in_a_cell": {"N": 60, "V": 60}, "density_g_cm3": 5.51, "rough_bulk_modulus_GPa": 230.0}, "definitions": "The guest is one added, neutral atom in a cell of fixed size. No atom is taken out, so a slow reaction with the film could end lower. Its solution energy is that of the lowest site found, over the glass and one atom's share of triplet O₂ gas, in the same method. The activation energy of permeation is that of the highest saddle on the lowest chain of hops found that repeats without end, in whichever direction is easiest, from the same zero, and can be negative. That of diffusion is the difference of the two. Both are for a dilute guest that has found the lowest site, with no pores, surfaces or other guests, and none of the three includes vibrations. A chain restores the glass once in each period, so any easier way that leaves it changed, as by trading places with its atoms, is missed. Sites at which the potential shows that the glass has had a fall of its own aren't used. Where DFT still finds that the glass's moves at the site or the saddle lower it without the guest, that energy counts from the lower glass. The guest's own damage can hide such a fall, and none is taken out of the total energies of the chain and the other places. Vibrations are the guest's own, harmonic, with the host held, and at the saddle the two highest count. All three can be real there, since the unstable mode also moves the host. A zero-point term is to be added to its energy. D can be off by several orders of magnitude, and by most when cold. It's the chain's mean squared jump times the quantum harmonic rate from the lowest site over the highest saddle, with no tunnelling, no other sites filled and no other saddles. Its mean over the cells is geometric. A partial volume comes from the rise in pressure and the host's rough bulk modulus, and so does the estimated change at a relaxed volume, which isn't included in any value. Neighbours are at most 15% farther than the nearest atom, or 28% once each distance is divided by the sum of the two covalent radii. atoms_near gives the x, y and z from the guest, in Å, of the atoms within 3.4 Å. Charges are Bader's.", "means_over_the_cells": {"solution_energy_eV": {"PBEsol": -3.34, "r²SCAN": -3.53, "RPBE": -2.73}, "activation_energy_of_permeation_eV": {"PBEsol": -0.74, "r²SCAN": -0.74, "RPBE": -0.31}, "activation_energy_of_diffusion_eV": {"PBEsol": 2.77, "r²SCAN": 2.95, "RPBE": 2.59}, "zero-point_terms_eV": {"PBEsol": {"solution_energy": 0.04, "activation_energy_of_permeation": 0.02, "activation_energy_of_diffusion": -0.01}}, "log10_of_D_in_m²_per_s": {"25 °C": {"PBEsol": -53.5, "r²SCAN": -56.5, "RPBE": -50.3, "spread": 6.2}, "100 °C": {"PBEsol": -44.0, "r²SCAN": -46.4, "RPBE": -41.5, "spread": 4.9}, "400 °C": {"PBEsol": -27.3, "r²SCAN": -28.7, "RPBE": -25.9, "spread": 2.7}}, "log10_of_the_ideal_gas's_pressure_in_bar_that_half_fills_the_lowest_site": {"25 °C": {"PBEsol": -102.6, "r²SCAN": -109.2, "RPBE": -82.1, "spread": 27.1}, "100 °C": {"PBEsol": -80.1, "r²SCAN": -85.3, "RPBE": -63.7, "spread": 21.6}, "400 °C": {"PBEsol": -40.2, "r²SCAN": -43.1, "RPBE": -31.1, "spread": 12.0}}}, "methods_agree_on_the_sign_of": {"solution_energy": true, "activation_energy_of_permeation": true}, "methods'_spread_as_a_%_of_the_activation_energy_of_diffusion": 13, "by_cell": {"cell 1": {"search": "On the potential, 220 starts, 100 shakes of the lower sites and 302 rough paths gave sites at 91 places over 1 Å apart, and 26 saddles. No saddles were found to join 24 of the paths that were refined, which count by their highest points. In its further search for the lowest site, 1857 starts had the guest in a host atom's place, and that atom in a hole beside it.", "solution_energy_eV": {"PBEsol": -3.34, "r²SCAN": -3.61, "RPBE": -2.85}, "activation_energy_of_permeation_eV": {"PBEsol": -0.24, "r²SCAN": -0.18, "RPBE": 0.24}, "activation_energy_of_diffusion_eV": {"PBEsol": 3.1, "r²SCAN": 3.43, "RPBE": 3.09}, "PBEsol": {"lowest_site": {"neighbours_Å": "V 1.96, V 1.98, V 2.01, V 2.10", "charge_e": -1.16, "cell's_moment_μB": {"with_the_guest": 0.03, "glass_alone": 0.03}, "wavenumbers_per_cm": "390, 490, 519", "partial_volume_Å³": 2.4, "estimated_change_at_a_relaxed_volume_eV": 0.02, "host's_largest_move_Å": "N 1.78", "without_the_guest": "the glass relaxes to another state, at +0.06 eV on the searches' settings", "atoms_near": "V -0.90 1.47 0.93; V -1.33 -1.25 0.78; V 1.71 0.42 0.97; V 0.70 0.91 -1.76; N -0.41 2.39 -0.82; N -0.58 -2.42 -0.80; N 2.27 -1.29 0.15; N -1.53 -0.03 2.26; N -1.02 0.23 -2.53; N 0.66 1.96 1.85; V -1.81 -1.27 -1.84; N 1.04 -0.65 2.65; N 2.57 1.41 -0.81; V 1.35 2.74 0.06; N 1.45 -0.85 -2.56; V -1.99 1.61 -1.76; N -2.93 -1.06 -0.15; N -2.74 1.68 0.17; V 1.79 -2.07 1.73; V 1.45 -2.73 -1.09; V 2.92 -0.59 -1.46"}, "highest_saddle": {"neighbours_Å": "V 1.85, V 1.94, V 1.98, V 2.13, V 2.17", "charge_e": -1.14, "cell's_moment_μB": {"with_the_guest": 0.05, "glass_alone": 0.03}, "wavenumbers_per_cm": "62i, 598, 718", "partial_volume_Å³": 8.4, "estimated_change_at_a_relaxed_volume_eV": 0.02, "host's_largest_move_Å": "N 0.41", "without_the_guest": "the glass relaxes back", "atoms_near": "V -0.93 1.00 -1.25; V 1.34 -0.71 -1.20; V -0.79 0.67 1.69; V 1.31 1.62 0.45; N 0.94 -1.87 0.42; V -0.83 -1.92 -0.59; N -0.72 2.05 0.33; N -0.38 -0.80 -2.25; N 1.07 0.65 2.10; N 2.73 0.22 -0.11; V 2.43 -0.96 1.44; V -3.11 -0.43 0.31; N -2.82 0.95 -1.08; N -0.76 -1.03 2.99; N -2.72 -1.59 -1.16"}, "total_energies_over_the_lowest_site's_on_the_searches'_settings_eV": {"an_even_sample_of_the_places": [["1 N, 5 V", 1.33], ["4 V", 1.55], ["4 V", 2.09], ["3 V", 2.31], ["2 N, 5 V", 2.89], ["4 V", 3.42], ["1 N, 2 V", 3.74], ["1 N, 3 V", 4.12], ["1 N, 3 V", 4.57], ["1 N, 3 V", 5.72]], "one_period_of_the_chain": [{"from": "4 V", "site_eV": 0.92, "jump_Å": 3.6, "through": "5 V", "converged_saddle_eV": 3.2}, {"from": "5 V", "site_eV": 1.7, "jump_Å": 0.9, "through": "4 V", "top_eV": 2.26}, {"from": "4 V", "site_eV": 2.25, "jump_Å": 0.8, "saddle": "none on the potential"}, {"from": "4 V", "site_eV": 1.38, "jump_Å": 3.6, "through": "4 V", "rough_path's_top_eV": 3.19}, {"from": "5 V", "site_eV": 1.22, "jump_Å": 0.3, "through": "5 V", "top_eV": 1.57}, {"from": "5 V", "site_eV": 1.42, "jump_Å": 3.5, "through": "4 V", "rough_path's_top_eV": 3.19}, {"from": "3 V", "site_eV": 2.28, "jump_Å": 3.5, "through": "4 V", "rough_path's_top_eV": 3.38}, {"from": "4 V", "site_eV": 0.91, "jump_Å": 1.3, "through": "3 V", "top_eV": 1.56}, {"from": "4 V", "site_eV": 1.46, "jump_Å": 0.2, "through": "4 V", "top_eV": 2.03}, {"from": "4 V", "site_eV": 2.11, "jump_Å": 1.6, "through": "4 V", "rough_path's_top_eV": 1.88}, {"from": "5 V", "site_eV": 1.78, "jump_Å": 1.7, "through": "3 V", "top_eV": 1.91}]}}}, "cell 2": {"search": "On the potential, 220 starts, 100 shakes of the lower sites and 375 rough paths gave sites at 105 places over 1 Å apart, and 34 saddles. No saddles were found to join 28 of the paths that were refined, which count by their highest points. In its further search for the lowest site, 1850 starts had the guest in a host atom's place, and that atom in a hole beside it.", "solution_energy_eV": {"PBEsol": -2.98, "r²SCAN": -3.2, "RPBE": -2.39}, "no_activation_energy": "DFT converged no saddle at the highest top of the lowest chain. PBEsol's single point at the potential's structure for that top lies 2.94 eV over the lowest site, in total energy on the searches' settings.", "PBEsol": {"lowest_site": {"neighbours_Å": "V 1.92, V 1.95, V 2.00, V 2.08", "charge_e": -1.11, "cell's_moment_μB": {"with_the_guest": 0.01, "glass_alone": 0.02}, "wavenumbers_per_cm": "454, 502, 590", "partial_volume_Å³": 4.3, "estimated_change_at_a_relaxed_volume_eV": 0.03, "host's_largest_move_Å": "N 1.27", "without_the_guest": "the glass relaxes to another state, at -0.05 eV on the searches' settings", "atoms_near": "V -0.11 1.91 -0.10; V 0.72 -0.09 1.81; V 1.33 0.25 -1.48; V -2.08 -0.06 -0.10; N 1.81 1.46 0.08; N -1.58 1.39 1.13; N -1.46 -1.86 -0.53; N 0.76 -1.61 -1.97; N -0.38 -1.67 2.15; V -1.09 -1.14 -2.28; N -2.07 0.52 -2.07; N 2.28 -1.26 1.74; V -1.93 -0.35 2.51; V 0.02 -3.10 -0.91; V -0.38 1.28 -3.05; V -1.63 -2.70 1.13; V 3.21 0.41 0.90; N -0.35 0.72 3.27"}, "total_energies_over_the_lowest_site's_on_the_searches'_settings_eV": {"an_even_sample_of_the_places": [["5 V", 1.11], ["1 N, 4 V", 1.56], ["4 V", 1.54], ["4 V", 2.25], ["2 N, 5 V", 2.52], ["1 N, 4 V", 3.58], ["1 N, 3 V", 3.55], ["1 N, 4 V", 3.82], ["1 N, 4 V", 4.72], ["1 N, 3 V", 4.74]]}}}, "cell 3": {"search": "On the potential, 220 starts, 100 shakes of the lower sites and 450 rough paths gave sites at 101 places over 1 Å apart, and 44 saddles. No saddles were found to join 34 of the paths that were refined, which count by their highest points. Of its 171 minima, 7 weren't used, as the glass there had made a move that, on the potential, also lowers it without the guest. In its further search for the lowest site, 1810 starts had the guest in a host atom's place, and that atom in a hole beside it.", "solution_energy_eV": {"PBEsol": -3.69, "r²SCAN": -3.78, "RPBE": -2.95}, "activation_energy_of_permeation_eV": {"PBEsol": -1.24, "r²SCAN": -1.3, "RPBE": -0.87}, "activation_energy_of_diffusion_eV": {"PBEsol": 2.44, "r²SCAN": 2.48, "RPBE": 2.08}, "PBEsol": {"lowest_site": {"neighbours_Å": "V 1.94, V 1.99, V 2.07, V 2.29", "charge_e": -1.18, "cell's_moment_μB": {"with_the_guest": 0.05, "glass_alone": 0.2}, "wavenumbers_per_cm": "370, 410, 484", "partial_volume_Å³": 2.0, "estimated_change_at_a_relaxed_volume_eV": 0.03, "host's_largest_move_Å": "N 2.30", "without_the_guest": "the glass relaxes to another state, at +0.05 eV on the searches' settings, and with only some of those moves to one at -0.12", "atoms_near": "V 0.78 -0.10 1.77; V -1.68 0.52 0.91; V 0.49 1.77 -0.96; V -0.58 -2.18 -0.35; N -2.03 -1.40 0.60; N -1.53 2.14 -0.17; N 0.49 0.71 -2.55; N -0.41 1.49 2.20; N 1.24 -2.20 -1.17; N 0.37 -2.37 1.47; V 1.66 -0.74 -2.23; N 2.56 0.77 1.63; N -1.39 -1.80 -2.22"}, "highest_saddle": {"neighbours_Å": "V 1.93, V 1.98, V 2.00", "charge_e": -1.07, "cell's_moment_μB": {"with_the_guest": 0.82, "glass_alone": 0.64}, "wavenumbers_per_cm": "413, 451, 531", "partial_volume_Å³": 5.6, "estimated_change_at_a_relaxed_volume_eV": 0.06, "host's_largest_move_Å": "N 1.16", "without_the_guest": "the glass relaxes back", "atoms_near": "V -1.35 1.01 -0.94; V 1.23 0.11 -1.55; V -0.98 -1.43 -0.99; N -2.31 -0.16 0.33; N 0.78 -1.76 -1.33; V -1.29 -1.09 1.80; N 1.39 1.89 -0.87; N 0.44 -0.96 2.56; N -1.44 2.57 0.06; V 0.96 0.98 2.63; N -1.05 1.19 2.52; N -1.34 -2.63 0.61; V 2.12 -1.32 1.76; N 2.62 0.53 1.61; N -2.20 -0.45 -2.25; V -2.45 1.56 1.37; N 0.90 2.70 1.71; V 0.40 3.34 0.01"}, "total_energies_over_the_lowest_site's_on_the_searches'_settings_eV": {"an_even_sample_of_the_places": [["5 V", 1.24], ["5 V", 1.71], ["4 V", 1.99], ["3 V", 2.03], ["5 V", 2.83], ["4 V", 3.12], ["1 N, 3 V", 4.06], ["1 N, 3 V", 4.56], ["1 N, 4 V", 5.06], ["1 N, 3 V", 5.3]], "one_period_of_the_chain": [{"from": "4 V", "site_eV": 1.99, "jump_Å": 0.2, "through": "3 V", "converged_saddle_eV": 2.55}, {"from": "3 V", "site_eV": 2.65, "jump_Å": 0.2, "through": "3 V", "top_eV": 2.61}, {"from": "3 V", "site_eV": 2.55, "jump_Å": 0.9, "through": "3 V", "top_eV": 2.63}, {"from": "3 V", "site_eV": 2.03, "jump_Å": 1.4, "saddle": "none on the potential"}, {"from": "5 V", "site_eV": 1.24, "jump_Å": 2.1, "through": "3 V", "top_eV": 2.58}, {"from": "5 V", "site_eV": 1.24, "jump_Å": 0.2, "through": "4 V", "top_eV": 1.57}, {"from": "5 V", "site_eV": 0.87, "jump_Å": 0.1, "through": "5 V", "top_eV": 1.34}, {"from": "5 V", "site_eV": 1.28, "jump_Å": 1.8, "through": "3 V", "top_eV": 1.8}, {"from": "3 V", "site_eV": 1.41, "jump_Å": 0.8, "through": "5 V", "top_eV": 2.2}, {"from": "1 N, 4 V", "site_eV": 2.23, "jump_Å": 1.4, "through": "4 V", "top_eV": 2.23}, {"from": "5 V", "site_eV": 1.24, "jump_Å": 1.4, "through": "3 V", "top_eV": 1.63}, {"from": "4 V", "site_eV": 1.2, "jump_Å": 0.7, "through": "4 V", "top_eV": 1.79}, {"from": "3 V", "site_eV": 1.9, "jump_Å": 3.2, "through": "2 V", "rough_path's_top_eV": 2.66}, {"from": "4 V", "site_eV": 1.26, "jump_Å": 0.3, "through": "4 V", "rough_path's_top_eV": 1.66}, {"from": "4 V", "site_eV": 1.65, "jump_Å": 2.1, "through": "3 V", "rough_path's_top_eV": 2.66}, {"from": "4 V", "site_eV": 2.01, "jump_Å": 2.3, "through": "3 V", "converged_saddle_eV": 2.42}, {"from": "5 V", "site_eV": 2.33, "jump_Å": 1.3, "saddle": "none on the potential"}, {"from": "5 V", "site_eV": 1.14, "jump_Å": 0.1, "through": "5 V", "rough_path's_top_eV": 1.2}, {"from": "5 V", "site_eV": 1.36, "jump_Å": 3.0, "through": "3 V", "rough_path's_top_eV": 2.33}, {"from": "4 V", "site_eV": 1.75, "jump_Å": 0.4, "through": "5 V", "top_eV": 1.8}, {"from": "4 V", "site_eV": 1.93, "jump_Å": 0.5, "through": "5 V", "top_eV": 2.03}]}}}}, "doubts": ["Some of these results are doubtful; see the notes after them."], "notes_on_the_results": {"doubts": ["In cell 1, at the lowest site one of the host's N atoms has moved 1.8 Å, to another place. The search can miss lower sites of that sort, and the way to this one wasn't calculated.", "In cell 2, some or all of the glass's moves at the lowest site lead, without the guest, to a state 0.06 eV lower in PBEsol. That energy counts from the lower glass, and the values that rest on it are unsure by as much.", "In cell 3, the guest at its lowest site changes the cell's moment by over 4 μB in r²SCAN, so the two cells may be in unlike magnetic states.", "In cell 3, some or all of the glass's moves at the lowest site lead, without the guest, to a state 0.08 eV lower in PBEsol. That energy counts from the lower glass, and the values that rest on it are unsure by as much.", "In cell 3, at the lowest site one of the host's N atoms has moved 2.3 Å, to another place. The search can miss lower sites of that sort, and the way to this one wasn't calculated.", "In cell 3, the motion across the highest saddle is chiefly that of the host's atoms, so the guest's own vibrations give a poor prefactor.", "The mean activation energies are over only 2 of the 3 cells."]}, "run_times": ["PBEsol relaxation of the glass alone, in VASP, 3 runs (120 atoms): 1,356 to 1,776 s each on 16 vCPUs (AMD EPYC).", "a map of the guest's sites and hops on the learned potential PET-MAD-S 1.6, 3 runs (121 atoms): 9,228 to 11,913 s each on 32 vCPUs (AMD EPYC, Intel Xeon).", "PBEsol single points, relaxations and vibrations at the guest's sites, in VASP, 7 runs (121 atoms): 581 to 5,844 s each on 32 vCPUs (AMD EPYC, Intel Xeon).", "a final single point in VASP, with no result as it passed its time limit: 30,004 s on 32 vCPUs (Intel Xeon).", "final r²SCAN single point with spin, in VASP (121 atoms): 32,475 s on 60 vCPUs (AMD EPYC).", "final PBEsol single point with spin, in VASP, 12 runs (120 to 121 atoms): 1,464 to 2,296 s each on 32 vCPUs (AMD EPYC, Intel Xeon).", "final RPBE single point with spin, in VASP, 12 runs (120 to 121 atoms): 1,672 to 2,376 s each on 32 vCPUs (AMD EPYC, Intel Xeon).", "PBEsol relaxation of the glass with its guest taken out, in VASP, 13 runs (120 atoms): 395 to 2,341 s each on 16 vCPUs (AMD EPYC, Intel Xeon).", "PBEsol single points, saddles and vibrations along the guest's chains of hops, in VASP, 3 runs (121 atoms): 11,031 to 23,826 s each on 32 vCPUs (AMD EPYC, Intel Xeon).", "final r²SCAN single point with spin, in VASP, 11 runs (120 to 121 atoms): 6,708 to 26,257 s each on 32 vCPUs (AMD EPYC, Intel Xeon).", "the guest in the host's atoms' places, on the learned potential PET-MAD-S 1.6, 3 runs (121 atoms): 9,468 to 11,454 s each on 32 vCPUs (AMD EPYC, Intel Xeon).", "r²SCAN single points of the guest's gas or crystal, in VASP (2 atoms): 526 s on 16 vCPUs (AMD EPYC).", "PBEsol single points of the guest's gas or crystal, in VASP (2 atoms): 488 s on 16 vCPUs (AMD EPYC).", "RPBE single points of the guest's gas or crystal, in VASP (2 atoms): 416 s on 16 vCPUs (AMD EPYC)."]}